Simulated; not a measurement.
{"series": "Knocking atoms off bare TiN(100), then modified (N replaced by 3 F: 2 in the cell, or 2.8 per nm²), along the normal", "what_changes": "the kicked atoms", "about": "These values are gathered from the members' own records, and the series may have further members that aren't given here. A pair of members is compared in the methods that have both. The methods disagree on it if two put it in opposite orders, each by more than any stated margin, and it's otherwise too close to tell if one is within that margin. Signs are counted likewise. A percentage is null where the mean size is within the margin. Agreement between methods doesn't show that they're right.", "quantities": [{"quantity": "the least kick that takes it off, in eV", "methods_and_checks": ["Molecular dynamics in r²SCAN in VASP, on few k-points, with each threshold found to within 3%. Where surfaces are compared, each has one site, chosen for its few bonds to the host, and beside a foreign atom if any is. It needn't be the easiest site. A group's atoms all get the same velocity, and the threshold for a recoil of just one of them could be quite different. A sample was searched again in other functionals. Three thresholds in r²SCAN were checked against electron-beam damage. A threshold's largest part is the energy to free an atom, which was checked by 24 elements' cohesive energies, without zero-point or spin–orbit terms. In r²SCAN those are a mean of 0.36 eV (6%) off, and the differences between elements 0.51 eV (25%), of which 94% have the right sign. The three thresholds meet the marks that were set beforehand, and those differences miss theirs, of 20%. Neither check has a surface of this sort, so it's unchecked."], "members": [{"member": "F from atom 66, with 4 bonds to Ti", "note": "After a weaker kick it comes back while moving fast sideways, and might then bounce off. Its own record lists doubts.", "r²SCAN": 7.58}, {"member": "F from atom 67, with 2 bonds to Ti", "note": "After a weaker kick it comes back while moving fast sideways, and might then bounce off. Its own record lists doubts.", "r²SCAN": 9.34}, {"member": "Ti from atom 52, with 5 bonds to F and N", "r²SCAN": 9.04}, {"member": "TiF from atom 51, with 7 bonds to N and Ti", "r²SCAN": 11.3}, {"member": "TiF from atom 52, with 5 bonds to F, N and Ti", "r²SCAN": 8.67}, {"member": "TiF₄ from atom 52, with 5 bonds to N and Ti", "r²SCAN": 8.79}]}, {"quantity": "the frozen removal energy, in eV", "methods_and_checks": ["In VASP, on few k-points. The energy to take the kicked atoms far away with every atom frozen, theirs and the slab's, as single points on the r²SCAN structure. The slab and the free atoms are each neutral, and each the lowest that a few starting spins led to. The other methods start from r²SCAN's electronic states, and only rVV10 has long-range dispersion. Nothing relaxes, so it's more than a desorption energy. It can't be measured."], "members": [{"member": "F from atom 66, with 4 bonds to Ti", "note": "Its own record lists doubts.", "r²SCAN": 6.17, "r²SCAN+rVV10": 6.28, "PBEsol": 6.33, "RPBE": 5.57}, {"member": "F from atom 67, with 2 bonds to Ti", "note": "Its own record lists doubts.", "r²SCAN": 6.75, "r²SCAN+rVV10": 6.82, "PBEsol": 7.06, "RPBE": 6.36}, {"member": "Ti from atom 52, with 5 bonds to F and N", "r²SCAN": 10.69, "r²SCAN+rVV10": 10.94, "PBEsol": 11.85, "RPBE": 9.82}, {"member": "TiF from atom 51, with 7 bonds to N and Ti", "r²SCAN": 9.44, "r²SCAN+rVV10": 9.85, "PBEsol": 10.51, "RPBE": 8.23}, {"member": "TiF from atom 52, with 5 bonds to F, N and Ti", "r²SCAN": 8.21, "r²SCAN+rVV10": 8.53, "PBEsol": 9.09, "RPBE": 7.1}, {"member": "TiF₄ from atom 52, with 5 bonds to N and Ti", "r²SCAN": 8.21, "r²SCAN+rVV10": 8.61, "PBEsol": 7.85, "RPBE": 6.15}], "agreement": {"margin": 0.1, "all methods": {"on_each_member's_sign": {"agree": 6, "disagree": 0}, "on_each_pair's_order": {"agree": 13, "disagree": 1, "too_close_to_tell": 1}}, "r²SCAN+rVV10 against r²SCAN": {"on_each_member's_sign": {"agree": 6, "disagree": 0}, "on_each_pair's_order": {"agree": 14, "disagree": 0, "too_close_to_tell": 1}, "mean_difference": 0.26, "mean_absolute_difference_as_percent_of_the_mean_size": 3.2, "mean_absolute_difference_in_changes_between_members_as_percent_of_their_mean_size": 8.6}, "PBEsol against r²SCAN": {"on_each_member's_sign": {"agree": 6, "disagree": 0}, "on_each_pair's_order": {"agree": 14, "disagree": 0, "too_close_to_tell": 1}, "mean_difference": 0.537, "mean_absolute_difference_as_percent_of_the_mean_size": 8.0, "mean_absolute_difference_in_changes_between_members_as_percent_of_their_mean_size": 35.5}, "RPBE against r²SCAN": {"on_each_member's_sign": {"agree": 6, "disagree": 0}, "on_each_pair's_order": {"agree": 13, "disagree": 1, "too_close_to_tell": 1}, "mean_difference": -1.04, "mean_absolute_difference_as_percent_of_the_mean_size": 12.6, "mean_absolute_difference_in_changes_between_members_as_percent_of_their_mean_size": 34.0}}}]}